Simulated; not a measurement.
{"formula": "SrCuAs", "space_group": "P6_3/mmc", "property": "thermal expansion", "method": {"name": "the quasi-harmonic approximation to first order (Grüneisen's relation), by finite displacements in r²SCAN", "program": "The DFT code for the forces and stresses, with our own scripts for the phonons and their sums", "known_error": "In our test of r²SCAN on 31 insulators without moments, mostly simple and all bonded in three dimensions, the mean coefficient near 300 K was typically 9% from the measured one, and nine in ten were within 20%, while the seven whose axes were compared, all uniaxial, were typically 1 × 10⁻⁶/K off along an axis and 4 at worst, which a crystal that expands more may exceed."}, "notes": ["The phonons are frozen waves at 4 special wavevectors, in supercells of up to 24 atoms, with the crystal pulled and pushed by up to 0.8%.", "The modes and the stiffness are kept as at 0 K, so above 300 K a real crystal's coefficient usually rises further than these do.", "The full quasi-harmonic approximation, which lets the crystal soften as it swells, is no surer than the first order. Here the full approximation takes each frequency as a straight line in the strain. In our test on seven cubic crystals, a fifth to a third of its rise over the first-order value came from that simplification.", "The listed modes are at the volume of 0 K, and their Grüneisen parameters are for pressure from all sides. A single mode's is less sure than a group's, above all at a low frequency.", "Left out are defects, melting and other changes of phase, and any anharmonicity beyond the modes' shift with strain.", "A mean coefficient is over the directions, and at one temperature unless a range is named. The bulk moduli are Reuss's bound. Those at 0 and 300 K are the static lattice's at those temperatures' volumes, so they have only the softening that comes from swelling. The modes are grouped by frequency, and their Grüneisen parameters are weighted by heat capacity. Those, the thermal pressures and any compliances are at the volume of 0 K with zero-point motion, and the mean coefficient is the thermal pressure over three times the modulus there.", "Wavevectors q are in the reciprocal axes of the conventional cell."], "caution": "Some of these results are doubtful; see the notes after them.", "values": {"mean_linear_expansion_at_300_K_1e-6_per_K": 14.6, "expansion_by_axis_at_300_K_1e-6_per_K": {"a": 13.5, "b": 13.5, "c": 16.6}, "thermal_pressure_by_axis_at_300_K_MPa_per_K": {"a": 3.0, "b": 3.0, "c": 2.4}, "compliances_at_0_K_per_TPa": {"S11 + S12": 6.18, "S13": -2.08, "S33": 12.3}, "mean_linear_expansion_by_temperature_1e-6_per_K": {"100 K": 10.9, "200 K": 13.9, "300 K": 14.6, "400 K": 14.8, "500 K": 14.9, "700 K": 15.1, "1000 K": 15.1, "1300 K": null}, "mean_linear_expansion_from_300_to_1000_K_1e-6_per_K": 15.0, "fully_quasi_harmonic_expansion_at_300_K_1e-6_per_K": 15.7, "mean_gruneisen_parameter_at_300_K": 1.5, "mean_frequency_by_third_of_the_modes_cm-1": {"lowest": 89, "middle": 123, "highest": 185}, "gruneisen_parameter_by_third_of_the_modes": {"lowest": 1.3, "middle": 1.4, "highest": 1.8}, "part_of_mean_expansion_by_third_of_the_modes_1e-6_per_K": {"lowest": 4.4, "middle": 4.6, "highest": 5.5}, "thermal_pressure_at_300_K_MPa_per_K": 2.7, "zero_point_swelling_percent_of_volume": 0.45, "volume_at_300_K_Å3_per_atom": 22.62, "density_at_300_K_g_per_cm3": 5.53, "static_bulk_modulus_GPa": 62, "bulk_modulus_at_0_K_GPa": 61, "bulk_modulus_at_300_K_GPa": 59, "heat_capacity_at_constant_pressure_at_300_K_J_per_K_mol_atoms": 24.5, "specific_heat_at_300_K_J_per_g_K": 0.326, "calculated_wavevectors": [{"at": "q = (0, 0, 1/4)", "percent_of_zone": 6.2, "modes_as_cm-1_and_gruneisen_parameter": [[25, 2.0], [25, 2.0], [39, 1.3], [68, 2.0], [68, 2.0], [100, 1.1], [104, 2.0], [104, 2.0], [120, 2.1], [120, 2.1], [123, 0.3], [132, 0.6], [159, 1.8], [167, 1.4], [194, 2.08], [194, 2.08], [196, 2.05], [196, 2.05]]}, {"at": "q = (1/4, 0, 1/4)", "percent_of_zone": 37.5, "modes_as_cm-1_and_gruneisen_parameter": [[60, 1.2], [65, 1.3], [78, 0.5], [84, 1.6], [106, 1.8], [108, 1.7], [110, 1.4], [116, 1.8], [122, 0.9], [127, 1.7], [132, 1.2], [133, 1.0], [135, 1.9], [148, 1.9], [200, 1.99], [203, 1.99], [203, 1.68], [209, 1.58]]}, {"at": "q = (1/2, 0, 1/4)", "percent_of_zone": 18.8, "modes_as_cm-1_and_gruneisen_parameter": [[86, -0.3], [96, 1.5], [97, 1.4], [98, 1.5], [100, 1.5], [101, 1.9], [103, 1.8], [107, 1.8], [120, 0.9], [123, 1.6], [133, 1.3], [142, 1.6], [155, 1.7], [164, 1.5], [197, 1.47], [200, 1.64], [203, 1.96], [207, 1.98]]}, {"at": "q = (1/4, 1/4, 1/4)", "percent_of_zone": 37.5, "modes_as_cm-1_and_gruneisen_parameter": [[87, 0.1], [90, 1.4], [98, 1.4], [101, 1.0], [107, 2.1], [112, 1.3], [114, 2.0], [117, 1.3], [123, 1.2], [124, 1.6], [130, 1.2], [137, 1.7], [150, 1.7], [151, 1.7], [189, 1.61], [192, 1.68], [214, 1.83], [215, 1.73]]}]}, "structure": {"cell": {"a": 4.248, "c": 8.566}, "sites": [["Sr", "2a", 0, 0, 0], ["Cu", "2c", "1/3", "2/3", 0.25], ["As", "2d", "1/3", "2/3", 0.75]], "relaxed_in": "r²SCAN", "starting_structure": "a calculated one from the Materials Project"}, "ground_state": {"method": "r²SCAN", "program": "dft", "energy_above_hull_meV_per_atom": 0, "magnetic_order": "none"}, "notes_on_the_results": {"notes": ["As a check, a set that samples the zone more coarsely (2 special wavevectors, in supercells of up to 24 atoms) gives a mean coefficient of 14.4 × 10⁻⁶/K and a mean Grüneisen parameter of 1.48, both at 300 K. Along an axis the two sets' coefficients differ by up to 1.5 × 10⁻⁶/K. Both sets were chosen by the learned potentials PET-OMAD and PET-MAD, which give 17.2 and 16.4 × 10⁻⁶/K for the mean coefficient at 300 K, on structures that the potentials relaxed and DFT didn't.", "By 1300 K its length along an axis has changed by over 1.7%, beyond which this first-order theory isn't trusted. At face value, and if the crystal stays solid, its mean coefficient is 15.2 × 10⁻⁶/K at 1300 K, which isn't counted as a result.", "In the coarser set of wavevectors, the Grüneisen parameters of the groups of modes differ by up to 0.06, and their mean frequencies by up to 3%.", "Modes with a negative Grüneisen parameter cancel under 1% of what the rest adds to the mean coefficient. In the coarser set that share is 0%.", "In DFT the crystal has no imaginary mode at the wavevectors that were calculated for these numbers, near the volume that zero-point motion gives it. The electrons are smeared by 0.25 eV, which can hide an instability that comes from states near the Fermi level. The crystal is stable throughout the zone in the learned potentials PET-OMAD, PET-MAD and PET-OMat, on structures that the potentials relaxed and DFT didn't.", "A separate calculation of its harmonic spectrum, by frozen waves, found no imaginary mode at its own wavevectors.", "The remaining notes are on the crystal's structure and ground state.", "In r²SCAN, a gap as narrow as this crystal's is often half the real one, or less."]}, "run_times": {"this_property": ["The learned potential PET-OMAD, relaxation, and quasi-harmonic phonons in supercells (6-atom unit cell): 51 s on 4 vCPUs (Intel Xeon).", "The learned potential PET-MAD, relaxation, and quasi-harmonic phonons in supercells (6-atom unit cell): 71 s on 4 vCPUs (Intel Xeon).", "The learned potential PET-OMat, relaxation, and quasi-harmonic phonons in supercells (6-atom unit cell): 50 s on 4 vCPUs (Intel Xeon).", "r²SCAN single point (6 atoms, 864 k-points): 14 s on 4 vCPUs (AMD EPYC).", "r²SCAN single point, 9 runs (6 atoms, 864 k-points): 17 to 18 s each on 4 vCPUs (AMD EPYC), summing to 2.6 min.", "r²SCAN single point, 88 runs (24 atoms): from 28 s to 50 s (both of those: 64 k-points) on 16 vCPUs (AMD EPYC), summing to 56 min.", "Together these used 15 vCPU-hours."]}}